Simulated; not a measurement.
{"formula": "TlBr2F", "space_group": "C2/m", "property": "phonon spectrum", "method": {"name": "harmonic phonons by finite displacements in r²SCAN+rVV10", "program": "Our DFT code for the forces and phonopy 4.13 for the interpolation, with our own scripts for the force constants and sums", "known_error": "In our tests of r²SCAN, 11 of 136 crystals with a measured structure had an imaginary mode, and in 7 crystals whose lowest mode was at 20i to 73i cm⁻¹, VASP's lay within 9 cm⁻¹ of it."}, "notes": ["The force constants are from frozen waves at 6 distinct wavevectors, on a superlattice that is at least 12 Å across.", "The LO–TO splitting is from Born charges and ε∞ found by perturbation theory in our DFT code with r²SCAN.", "The optical frequencies at Γ are without the shift of the longitudinal modes.", "The zone's boundary is listed only where a wave doubles the cell.", "The dispersion's lines are in the reciprocal axes of the conventional cell, and run from Γ up to the wave that doubles the primitive cell. A point with * is interpolated, which is least sure for the lowest branches, and can make a real mode imaginary. At ζ = 0 the longitudinal modes have their shift for that direction.", "A negative frequency is an imaginary one.", "Wavevectors q are in the reciprocal axes of the conventional cell. After ≡ comes the shortest equivalent one.", "The vibrations are calculated without spin–orbit coupling, which can shift them with such heavy atoms.", "The remaining notes are on the crystal's structure and ground state.", "The gap of a halide in r²SCAN+rVV10 is typically 25 to 35% too narrow, by our tests."], "caution": "Some of these results are doubtful; see the notes after them.", "structure": {"cell": {"a": 6.929, "b": 10.803, "c": 6.582, "beta": 107.95}, "sites": [["Tl", "4g", 0, 0.1647, 0], ["Br", "8j", 0.2393, 0.1689, 0.741], ["F", "4i", 0.1589, 0, 0.1794]], "relaxed_in": "r²SCAN+rVV10", "starting_structure": "a calculated one, made by putting other elements into a structure from the Materials Project or the Crystallography Open Database and relaxing it with the learned potential PET-OMat"}, "values": {"has_imaginary_modes": true, "most_imaginary_frequency_cm-1": -11, "most_imaginary_at": "q = (1, 0, 0) ≡ (0, 1, 0)", "highest_frequency_cm-1": 385, "optical_frequencies_at_gamma_cm-1": [35, 41, 59, 61, 62, 82, 99, 104, 109, 112, 121, 133, 149, 153, 165, 169, 181, 280, 300, 324, 359], "highest_longitudinal_frequency_at_gamma_cm-1": 385, "frequencies_at_zone_boundary_cm-1": {"q = (1, 0, 0) ≡ (0, 1, 0)": [-11, 19, 31, 44, 49, 56, 57, 71, 80, 92, 92, 110, 111, 120, 143, 157, 160, 164, 170, 184, 278, 300, 359, 378], "q = (0, 0, 1/2)": [8, 20, 29, 34, 39, 54, 61, 68, 80, 87, 106, 109, 113, 127, 137, 148, 156, 167, 177, 179, 280, 306, 324, 359], "q = (1, 0, 1/2) ≡ (0, 1, 1/2)": [18, 29, 37, 40, 49, 55, 55, 72, 73, 78, 90, 111, 119, 123, 149, 160, 161, 167, 171, 181, 280, 301, 351, 359], "q = (1/2, 1/2, 1/2)": [21, 28, 31, 41, 47, 53, 62, 64, 66, 102, 106, 107, 115, 129, 155, 155, 158, 160, 175, 179, 280, 300, 336, 360], "q = (1/2, 1/2, 0)": [21, 23, 30, 46, 50, 59, 62, 65, 67, 99, 106, 107, 118, 132, 150, 153, 158, 162, 175, 176, 281, 302, 341, 359]}, "dispersion_cm-1": {"(ζ, 0, 0)": {"ζ = 0": [0, 0, 0, 35, 41, 59, 63, 66, 82, 99, 109, 112, 121, 133, 143, 149, 156, 169, 173, 181, 280, 306, 324, 359], "ζ = 1/4*": [7, 13, 29, 36, 42, 58, 58, 69, 78, 104, 108, 112, 115, 138, 144, 148, 159, 165, 176, 179, 280, 305, 326, 359], "ζ = 1/2*": [23, 24, 33, 45, 50, 53, 61, 67, 70, 102, 102, 107, 117, 143, 146, 148, 157, 165, 172, 180, 281, 304, 338, 359], "ζ = 3/4*": [21, 28, 30, 41, 47, 58, 61, 67, 73, 92, 96, 109, 119, 126, 146, 156, 156, 166, 169, 183, 279, 302, 359, 362], "ζ = 1": [-11, 19, 31, 44, 49, 56, 57, 71, 80, 92, 92, 110, 111, 120, 143, 157, 160, 164, 170, 184, 278, 300, 359, 378]}, "(0, ζ, 0)": {"ζ = 0": [0, 0, 0, 35, 41, 61, 63, 65, 82, 99, 104, 109, 112, 121, 133, 153, 159, 165, 169, 181, 280, 300, 359, 385], "ζ = 1/4*": [-4, 11, 17, 36, 40, 61, 62, 64, 82, 100, 104, 108, 109, 123, 135, 152, 161, 165, 168, 182, 280, 300, 359, 384], "ζ = 1/2*": [-2, 16, 34, 35, 42, 56, 60, 67, 82, 97, 102, 105, 109, 124, 139, 152, 165, 165, 167, 183, 279, 300, 359, 382], "ζ = 3/4*": [-6, 18, 32, 44, 46, 54, 58, 69, 80, 92, 96, 108, 110, 122, 142, 155, 163, 164, 169, 184, 279, 300, 359, 379], "ζ = 1": [-11, 19, 31, 44, 49, 56, 57, 71, 80, 92, 92, 110, 111, 120, 143, 157, 160, 164, 170, 184, 278, 300, 359, 378]}, "(0, 0, ζ)": {"ζ = 0": [0, 0, 0, 35, 41, 59, 62, 63, 82, 99, 105, 109, 112, 121, 133, 149, 153, 169, 177, 181, 280, 308, 324, 359], "ζ = 1/8*": [-3, 7, 10, 36, 40, 60, 60, 64, 82, 98, 105, 109, 113, 122, 134, 149, 154, 169, 177, 181, 280, 307, 324, 359], "ζ = 1/6*": [-3, 9, 14, 36, 39, 59, 60, 65, 81, 96, 106, 108, 113, 122, 134, 149, 154, 168, 178, 180, 280, 307, 324, 359], "ζ = 1/4*": [-3, 13, 19, 37, 38, 57, 60, 66, 81, 93, 106, 108, 113, 123, 136, 148, 155, 168, 178, 179, 280, 307, 324, 359], "ζ = 3/8*": [6, 18, 26, 35, 39, 55, 61, 67, 80, 89, 106, 108, 113, 126, 137, 148, 156, 167, 178, 179, 280, 306, 324, 359], "ζ = 1/2": [8, 20, 29, 34, 39, 54, 61, 68, 80, 87, 106, 109, 113, 127, 137, 148, 156, 167, 177, 179, 280, 306, 324, 359]}}, "density_of_states": {"bin_width_cm-1": 20, "percent_of_modes": [4, 12, 12, 9, 5, 12, 5, 11, 10, 3, 0, 0, 0, 3, 2, 3, 2, 5, 1, 0], "percent_imaginary": 0.1}, "mean_frequency_cm-1": null, "zero_point_energy_meV_per_atom": null, "vibrational_entropy_J_per_K_mol_atoms": null, "isochoric_heat_capacity_J_per_K_mol_atoms": null}, "ground_state": {"method": "r²SCAN+rVV10", "program": "our DFT code", "energy_above_hull_meV_per_atom": 43, "magnetic_order": "none"}, "notes_on_the_results": {"notes": ["There are imaginary modes at 1 of the 6 wavevectors that were calculated. The lowest calculated mode is 11i cm⁻¹ at the zone-boundary point q = (1, 0, 0) ≡ (0, 1, 0). It has 63% of its kinetic energy on Br and 35% on Tl. Br moves furthest. So the crystal would probably distort at 0 K, unless zero-point motion prevents it. Heat can make such a structure stable, which harmonic phonons can't show.", "The sums over the modes don't count as values, since they need every mode to be real. With every imaginary mode, which is 0.1% of all, taken as a real one of the same size, the sums over the zone give a mean frequency of 134 cm⁻¹, a zero-point energy of 25.0 meV per atom, and at 298 K an entropy of 43.9 and a heat capacity of 23.7 J/(K·mol of atoms). The lowest gap in the spectrum runs from 192 to 278 cm⁻¹.", "The remaining notes are on the crystal's structure and ground state.", "Another structure of this formula, one from Alexandria in space group Immm, lies 33 meV per atom below the crystal."]}, "run_times": {"this_property": ["Our DFT code, r²SCAN+rVV10 single point (8 atoms, 128 k-points): 41 s on 4 vCPUs (Intel Xeon).", "Our DFT code, r²SCAN+rVV10 single point, 59 runs: from 6 s (8 atoms, 128 k-points) to 44 s (16 atoms, 64 k-points) on 16 vCPUs, summing to 20 min.", "Our DFT code, r²SCAN DFPT permittivity and Born charges with their ground state (8 atoms, 64 k-points, further k-points of its own for the field's response): 23 s on 16 vCPUs (Intel Xeon).", "phonopy, phonon spectrum and thermal properties from given force constants (8 atoms): 2 s on 4 vCPUs (AMD EPYC).", "phonopy, phonon density of states from given force constants (8 atoms): 2 s on 4 vCPUs (AMD EPYC).", "phonopy, phonon dispersion from given force constants (8 atoms): 2 s on 4 vCPUs (AMD EPYC).", "Together these used 5.4 vCPU-hours."]}}